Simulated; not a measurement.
{"formula": "SmRh2", "space_group": "Fd-3m", "property": "orbital make-up of the electronic states", "method": {"name": "r²SCAN, with Löwdin's projections of the states", "program": "our DFT code", "known_error": "In our tests on 61 crystals, our DFT code and VASP agreed within 0.05 eV on a centre and 1 point on a share nine times in ten, but another choice of orbitals often changes a share by 10 to 60% of itself, and typically moves a centre by 0.1 eV, or by 0.3 for an early metal's d and 0.7 for a metal's p."}, "notes": ["Our DFT code projects the states on free atoms' orbitals, made orthogonal by Löwdin's method, and our own script averages over energy, so counts and shares are approximate.", "A shell's centre is the mean energy of the middle 80% of its filled states, over all its element's atoms, and its marks are the means around their 10% and 90% points. Its count includes its share of the bonds, so a formally empty shell has one too.", "Energies are from the Fermi level, and states are counted down to −12 eV, or −17 for Sm 5d. A shell may have gaps between its marks, so its centre is a mean and needn't be a level. Weight in a distant band can pull a mark far out, and the centre too.", "Densities of states are of both spins, and are converged to about 5%, except beside narrow peaks and in dips. Those at the Fermi level are averaged over about 0.1 eV, so beside a steep edge they take in its tail.", "The rest of the states lies in shells that aren't named, such as most elements' outer s, or in no orbital, as between the atoms. Most metals' empty p shells aren't projected on, so their neighbours' counts and shares take in part of that weight.", "The d shell of Sm is wide enough to take in part of the neighbours' states, so its weight in the filled states and at the Fermi level can be too high.", "The remaining notes are on the crystal's structure and ground state.", "Sm is calculated as trivalent, with its 4f electrons held in the core, so their moment and levels are left out. Its PAW file is pslibrary's, regenerated with an added f projector that was set by agreement with VASP."], "structure": {"origin_choice": 2, "cell": {"a": 7.554}, "sites": [["Sm", "8a", 0.125, 0.125, 0.125], ["Rh", "16d", 0.5, 0.5, 0.5]], "relaxed_in": "r²SCAN", "starting_structure": "a measured one from the Crystallography Open Database"}, "values": {"filled_shells": {"Sm 5d": {"electrons_per_atom": 2.1, "centre_eV": -2.59, "lower_mark_eV": -4.3, "upper_mark_eV": -0.7}, "Rh 4d": {"electrons_per_atom": 8.3, "centre_eV": -2.48, "lower_mark_eV": -4.3, "upper_mark_eV": -0.7}}, "states_at_the_fermi_level_per_eV_per_atom": 0.43, "mean_states_per_eV_per_atom_in_ranges_from_the_fermi_level": {"−1.5 to 0 eV": 1.28, "−0.3 to 0 eV": 0.59, "0 to 0.3 eV": 0.45, "0 to 1.5 eV": 0.59}, "shares_at_the_fermi_level_percent": {"Rh 4d": 69, "Sm 5d": 22, "the rest": 9}, "states_at_the_fermi_level_per_eV_per_atom_of_its_element": {"Sm 5d": 0.29, "Rh 4d": 0.45}}, "ground_state": {"method": "r²SCAN", "program": "our DFT code", "energy_above_hull_meV_per_atom": 0, "magnetic_order_without_4f_moments": "none"}, "notes_on_the_results": {"notes": ["Within 1.5 eV of the Fermi level the density of states, per eV and atom and averaged over about 0.1 eV, is highest (2.42) at −1.00 eV. It stays above half of that from −1.38 to −0.78 eV. Within 1.5 eV of the Fermi level it is lowest (0.42) at +1.30 eV."]}, "run_times": {"this_property": ["Our DFT code, r²SCAN single point with density of states (6 atoms, 8×8×8 k-mesh, 15×15×15 k-mesh for the density of states): 19 s on 4 vCPUs (AMD EPYC)."]}}